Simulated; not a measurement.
{"material": "amorphous SiO₂/largely crystalline HfO₂ with an oxide layer of 75% Sr and 25% Ho", "family": "dipole layers between amorphous silica and largely crystalline hafnia", "design": {"dopant": "Sr", "codopant": "Ho", "share": 25}, "added_cations_1e14_per_cm2": {"Ho": 1.81, "Sr": 5.44}, "method": "Learned potentials made this structure. NEP89 quenched the two films, and PET-MAD relaxed them, and then, with every mass set to 25 u, melted the middle of the stack at 5000 K, held it at 3200 K for 4.5 ps, cooled it to 1400 K in 9 ps and then to 100 K, and relaxed it. r²SCAN in our DFT code at 500 eV (PAW, Γ point, dipole correction) then relaxed it for up to 12 steps, towards 0.12 eV/Å. Atoms tagged 0 stayed where the potentials put them, and those tagged 2 moved as one body. The undoped stacks' and crystalline oxides' values were calculated beforehand in our DFT code, with the same PAW files. A threshold shift is the vacuum step of a blank, which is the same stack with a layer of HfO₂, less this stack's. The learned potential is poor for open 4f shells, so it melted Y in place of Ho, and only the DFT relaxation tells the two apart. There Ho is trivalent, with its 4f electrons held in the core, so their levels are left out of the gap.", "check_against_measurements": "This method missed its check: for six elements, differences between mean shifts were 0.32 V off, where 0.25 was allowed and predicting no change gives 0.44. That supports a large change's direction, and not its size. The other quantities are unchecked. No measured shift was compared for Ho. Measured with Sr alone, in other stacks: the most negative of five caps of unknown dose (Kirsch et al., Applied Physics Letters, 2008), whose shifts were 0.25 to 0.6 V in size (Sivasubramani et al., VLSI Symposium 2007).", "limits": "There is no silicon channel, gate metal or fixed charge, and the layer was put at the interface by hand. The potentials have no explicit long-range electrostatics. PET-MAD's energies favour large dipoles more than r²SCAN's do, so it probably exaggerates differences between layers. The slab's free faces can set its gap. The melt's height is fixed by an assumed volume for each oxide, which the added thickness mostly repeats.", "note": "This is one small glass. Its step scatters from glass to glass by 0.6 to 1.2 V, depending on the layer, so only the mean of many is a prediction. A state's shares are as our DFT code divides it among the atoms, and another division would give other shares.", "caution": "Some of these results are doubtful; see the notes after them.", "zero_of_the_shifts": "The blank only adds HfO₂ to HfO₂, which should shift nothing, yet its vacuum step lies 0.26 ± 0.05 V from that of the stack with no layer, for an unknown cause. So the zero of these shifts is unsure by about that much, and those from the blank were mostly more negative than the measured ones.", "threshold_shift_of_all_cells_V": {"mean": -0.954, "standard_error": 0.081, "cells": 128, "mean_from_the_stack_with_no_layer": -0.689}, "r2SCAN": {"vacuum_step_hafnia_less_silica_eV": -0.644, "slab_gap_eV": 4.132, "highest_filled_state_shares": {"O": 0.96, "Si": 0.0, "Hf": 0.03, "Ho": 0.0, "Sr": 0.0}, "lowest_empty_state_shares": {"O": 0.39, "Si": 0.0, "Hf": 0.61, "Ho": 0.0, "Sr": 0.0}, "threshold_shift_V": -0.964, "largest_force_left_eV_per_angstrom": 0.125, "dopants": {"Ho": {"effective_coordination_number": 5.32, "oxygen_bond_angstrom": 2.269, "share_of_its_oxygens_on_Si": 0.58, "share_of_its_oxygens_on_Hf": 0.5}, "Sr": {"effective_coordination_number": 5.46, "oxygen_bond_angstrom": 2.546, "share_of_its_oxygens_on_Si": 0.53, "share_of_its_oxygens_on_Hf": 0.5}}, "Si_O_Si_bridges": 43, "oxygens_on_one_Si": 11, "O_O_bonds": 0}, "structure_from_the_learned_potentials": {"cell_angstrom": [10.5, 10.5, 29.0], "elements": "O O O Si O Si O Si O O O Si Si O Si O Si O O Si O O O Si Si O O O Si Si O Si O Si O Si O Si O Si O O Si O Si O O O O Si O O O O O O O O O O Si O Si O Si O O O O O Si O Hf Hf O Hf O O O O O O Hf O Hf Hf O Hf O Hf O O O O O Hf Hf Hf O O Hf O Hf O O O O Hf Hf O O O Hf O O O Hf O O Hf O O O Hf O O O O O O Hf O Hf O O O Hf O O Hf O O Hf O O Ho O Sr O O Sr O O Sr O Ho Sr O O Sr Sr", "tags": "11101001101000111110100100000011100101010110010010110101001111001000111022211212212212111122111211121212112121212212112221222121211121221212122111111111111111111", "positions_angstrom": [[2.803, 5.586, 10.009], [2.595, 0.725, 11.764], [4.374, 0.753, 9.918], [3.048, 6.274, 8.563], [5.937, 6.227, 10.126], [3.704, 4.766, 6.098], [3.866, 1.414, 7.608], [5.183, 9.36, 13.332], [1.619, 9.006, 12.994], [5.513, 8.206, 5.483], [6.708, 3.155, 14.429], [8.765, 9.824, 6.416], [5.03, 0.634, 8.425], [2.208, 0.648, 5.659], [2.549, 9.534, 11.795], [4.546, 10.353, 14.419], [5.735, 7.434, 9.08], [9.937, 8.339, 9.382], [8.31, 1.535, 10.013], [8.962, 6.721, 6.607], [3.81, 3.16, 11.141], [8.94, 5.704, 7.887], [10.147, 10.12, 5.572], [2.91, 4.623, 11.333], [7.987, 1.631, 8.402], [7.657, 6.452, 5.636], [0.04, 3.918, 9.044], [5.44, 9.821, 7.534], [5.764, 9.775, 5.927], [8.961, 4.293, 8.683], [4.128, 9.109, 12.064], [8.464, 8.375, 10.171], [0.088, 0.275, 9.925], [3.611, 1.467, 6.008], [2.461, 5.691, 5.495], [8.016, 4.105, 14.636], [8.666, 0.412, 7.606], [9.418, 0.722, 10.983], [1.766, 6.825, 7.742], [0.691, 9.435, 9.265], [6.324, 6.992, 7.681], [8.024, 4.487, 10.009], [3.204, 1.709, 10.605], [6.371, 1.542, 8.475], [6.106, 6.777, 6.075], [7.959, 0.077, 14.998], [8.414, 3.063, 7.753], [5.112, 5.533, 5.672], [1.956, 9.064, 10.274], [1.471, 6.856, 6.133], [6.917, 8.53, 9.544], [8.648, 9.688, 11.081], [4.819, 0.511, 5.331], [1.339, 4.086, 11.451], [8.879, 8.308, 7.012], [1.96, 2.224, 9.677], [3.632, 4.993, 7.718], [3.628, 3.132, 5.686], [3.292, 5.364, 12.65], [8.983, 0.819, 12.693], [8.098, 10.059, 13.414], [8.388, 6.933, 10.973], [1.202, 9.896, 6.078], [1.726, 8.403, 5.598], [7.277, 5.703, 10.893], [1.096, 9.805, 7.682], [4.09, 7.516, 8.762], [7.354, 10.024, 5.599], [6.747, 5.032, 12.208], [10.291, 2.207, 11.33], [0.721, 3.087, 10.303], [10.402, 6.494, 5.865], [4.072, 9.462, 23.235], [9.329, 9.458, 23.247], [5.219, 0.71, 23.669], [5.351, 8.112, 18.586], [1.259, 4.148, 20.091], [0.292, 2.458, 21.85], [0.279, 0.846, 15.288], [5.544, 5.961, 21.85], [5.215, 4.212, 23.664], [10.401, 6.222, 15.892], [4.068, 5.959, 23.234], [8.075, 2.458, 21.664], [9.429, 0.053, 16.478], [1.41, 0.71, 22.132], [6.939, 4.32, 19.949], [0.008, 7.473, 17.486], [3.671, 3.892, 18.83], [8.075, 6.216, 19.466], [0.295, 9.459, 21.852], [8.07, 5.961, 21.663], [6.162, 8.761, 16.992], [9.304, 3.225, 18.594], [4.298, 6.405, 18.773], [1.404, 7.708, 22.128], [10.409, 4.382, 16.923], [0.426, 2.371, 19.519], [6.739, 7.843, 20.017], [2.778, 0.714, 23.607], [1.923, 9.362, 19.107], [10.472, 7.704, 23.662], [2.514, 5.63, 19.379], [5.214, 7.71, 23.665], [6.567, 10.166, 12.796], [9.434, 1.068, 20.104], [8.033, 0.71, 23.625], [5.453, 4.624, 18.094], [4.069, 2.459, 23.236], [3.914, 9.512, 18.883], [2.818, 5.956, 21.645], [10.446, 9.927, 18.292], [1.406, 4.208, 22.129], [2.823, 9.47, 21.647], [4.55, 4.496, 16.337], [5.55, 9.462, 21.855], [7.693, 2.366, 19.374], [6.786, 6.194, 17.939], [2.775, 4.211, 23.603], [9.326, 2.455, 23.246], [0.29, 5.956, 21.846], [1.706, 5.396, 17.626], [8.029, 7.71, 23.62], [6.66, 4.21, 22.146], [10.472, 4.206, 23.664], [8.078, 0.632, 17.872], [2.822, 2.457, 21.646], [1.12, 2.757, 17.72], [2.776, 7.712, 23.597], [1.707, 0.778, 19.931], [8.574, 9.906, 19.529], [9.152, 7.956, 19.176], [9.324, 5.956, 23.246], [6.754, 0.626, 20.049], [8.028, 4.209, 23.62], [8.078, 9.467, 21.664], [2.825, 3.424, 16.742], [10.476, 0.707, 23.667], [1.563, 7.538, 19.869], [6.664, 0.711, 22.149], [7.56, 5.616, 15.028], [5.549, 2.46, 21.856], [6.659, 7.711, 22.147], [3.545, 1.635, 16.724], [6.154, 2.708, 18.088], [7.376, 7.756, 15.434], [1.38, 3.7, 15.327], [5.168, 5.45, 14.003], [1.783, 8.491, 17.277], [8.653, 8.559, 13.614], [0.072, 7.105, 13.471], [9.01, 3.945, 13.332], [9.284, 8.572, 16.344], [5.943, 1.265, 15.951], [5.675, 7.953, 13.996], [0.075, 2.572, 13.896], [2.456, 10.148, 15.429], [9.653, 5.72, 18.325], [9.058, 3.416, 15.755], [4.201, 1.519, 19.501], [7.056, 2.685, 12.022]]}, "structure_after_r2SCAN": {"cell_angstrom": [10.5, 10.5, 29.0], "elements": "O O O Si O Si O Si O O O Si Si O Si O Si O O Si O O O Si Si O O O Si Si O Si O Si O Si O Si O Si O O Si O Si O O O O Si O O O O O O O O O O Si O Si O Si O O O O O Si O Hf Hf O Hf O O O O O O Hf O Hf Hf O Hf O Hf O O O O O Hf Hf Hf O O Hf O Hf O O O O Hf Hf O O O Hf O O O Hf O O Hf O O O Hf O O O O O O Hf O Hf O O O Hf O O Hf O O Hf O O Ho O Sr O O Sr O O Sr O Ho Sr O O Sr Sr", "tags": "11101001101000111110100100000011100101010110010010110101001111001000111022211212212212111122111211121212112121212212112221222121211121221212122111111111111111111", "positions_angstrom": [[2.782, 5.576, 9.992], [2.546, 0.758, 11.694], [4.383, 0.755, 9.914], [3.048, 6.274, 8.563], [5.945, 6.242, 10.098], [3.704, 4.766, 6.098], [3.866, 1.414, 7.608], [5.11, 9.631, 13.173], [1.527, 9.085, 12.888], [5.513, 8.206, 5.483], [6.798, 3.342, 14.152], [8.765, 9.824, 6.416], [5.03, 0.634, 8.425], [2.208, 0.648, 5.659], [2.485, 9.567, 11.708], [4.444, 10.75, 14.102], [5.729, 7.452, 9.07], [9.91, 8.36, 9.37], [8.293, 1.611, 9.988], [8.962, 6.721, 6.607], [3.846, 3.149, 11.091], [8.94, 5.704, 7.887], [10.147, 10.12, 5.572], [2.932, 4.605, 11.302], [7.987, 1.631, 8.402], [7.657, 6.452, 5.636], [0.04, 3.918, 9.044], [5.44, 9.821, 7.534], [5.764, 9.775, 5.927], [8.961, 4.293, 8.683], [4.062, 9.148, 11.962], [8.432, 8.418, 10.151], [0.059, 0.321, 9.881], [3.611, 1.467, 6.008], [2.461, 5.691, 5.495], [7.97, 4.467, 14.271], [8.666, 0.412, 7.606], [9.388, 0.802, 10.942], [1.766, 6.825, 7.742], [0.647, 9.467, 9.244], [6.324, 6.992, 7.681], [8.016, 4.506, 9.98], [3.199, 1.714, 10.556], [6.371, 1.542, 8.475], [6.106, 6.777, 6.075], [7.8, 0.38, 14.754], [8.414, 3.063, 7.753], [5.112, 5.533, 5.672], [1.934, 9.088, 10.197], [1.471, 6.856, 6.133], [6.89, 8.566, 9.522], [8.628, 9.748, 11.018], [4.819, 0.511, 5.331], [1.378, 4.039, 11.441], [8.879, 8.308, 7.012], [1.991, 2.256, 9.6], [3.632, 4.993, 7.718], [3.628, 3.132, 5.686], [3.29, 5.331, 12.616], [8.847, 0.989, 12.537], [7.954, 10.262, 13.233], [8.358, 6.975, 10.962], [1.202, 9.896, 6.078], [1.726, 8.403, 5.598], [7.286, 5.706, 10.861], [1.096, 9.805, 7.682], [4.09, 7.516, 8.762], [7.354, 10.024, 5.599], [6.676, 5.02, 12.128], [10.318, 2.245, 11.276], [0.75, 3.087, 10.256], [10.402, 6.494, 5.865], [3.927, 10.13, 22.806], [9.184, 10.125, 22.819], [5.074, 1.377, 23.24], [5.198, 8.783, 18.199], [1.128, 4.805, 19.673], [0.148, 3.125, 21.422], [0.193, 1.344, 14.943], [5.399, 6.629, 21.422], [5.07, 4.88, 23.236], [10.121, 6.731, 15.581], [3.923, 6.627, 22.806], [7.93, 3.125, 21.236], [9.328, 0.576, 16.13], [1.265, 1.377, 21.704], [6.818, 4.98, 19.503], [-0.03, 7.933, 17.198], [3.532, 4.544, 18.364], [7.923, 6.871, 19.064], [0.15, 10.127, 21.423], [7.925, 6.629, 21.235], [6.084, 9.407, 16.657], [9.203, 3.76, 18.146], [4.2, 7.036, 18.359], [1.26, 8.376, 21.7], [10.259, 4.906, 16.567], [0.301, 2.993, 19.135], [6.604, 8.516, 19.596], [2.634, 1.382, 23.179], [1.789, 10.021, 18.692], [10.327, 8.372, 23.234], [2.411, 6.269, 18.977], [5.069, 8.378, 23.237], [6.456, 10.397, 12.521], [9.287, 1.707, 19.745], [7.888, 1.378, 23.197], [5.344, 5.261, 17.671], [3.924, 3.127, 22.808], [3.784, 10.2, 18.462], [2.673, 6.624, 21.217], [10.332, 10.642, 17.97], [1.261, 4.875, 21.701], [2.678, 10.138, 21.219], [4.448, 5.095, 15.935], [5.405, 10.13, 21.427], [7.558, 2.98, 18.951], [6.68, 6.859, 17.465], [2.63, 4.878, 23.175], [9.182, 3.123, 22.818], [0.145, 6.624, 21.418], [1.469, 6.221, 17.286], [7.884, 8.378, 23.192], [6.515, 4.878, 21.718], [10.327, 4.874, 23.236], [7.948, 1.226, 17.488], [2.677, 3.125, 21.218], [1.09, 3.443, 17.378], [2.631, 8.379, 23.169], [1.594, 1.438, 19.526], [8.474, 10.53, 19.141], [9.079, 8.557, 18.831], [9.179, 6.623, 22.817], [6.596, 1.279, 19.635], [7.884, 4.876, 23.192], [7.934, 10.135, 21.236], [2.754, 3.97, 16.298], [10.331, 1.374, 23.239], [1.435, 8.191, 19.449], [6.519, 1.378, 21.721], [7.443, 5.918, 14.772], [5.404, 3.127, 21.428], [6.514, 8.378, 21.718], [3.416, 2.188, 16.262], [6.004, 3.326, 17.695], [7.374, 8.069, 15.368], [1.262, 4.319, 14.966], [5.156, 5.955, 13.753], [1.639, 9.134, 16.899], [8.476, 8.764, 13.481], [-0.216, 7.175, 13.208], [9.097, 4.568, 13.053], [9.224, 9.098, 16.122], [5.848, 1.568, 15.747], [5.652, 8.326, 13.961], [0.05, 3.087, 13.605], [2.28, 10.562, 14.987], [9.451, 6.24, 17.998], [9.063, 3.8, 15.38], [4.066, 2.177, 19.116], [6.604, 2.611, 11.87]]}, "notes_on_the_results": {"known_limit": "Where our DFT code holds a lanthanide's 4f shell in the core, it uses pslibrary's PAW files with an added f projector. That projector was set by agreement with VASP, so a repeat in VASP isn't wholly independent. "}, "run_times": ["melt and quench of 2 cells with the learned potential PET-MAD, 64 runs (161 atoms): 2,515 to 6,656 s each on 4 vCPUs (AMD EPYC, Intel Xeon).", "r²SCAN relaxation in our DFT code, 128 runs (161 atoms): 128 to 1,848 s each on 16 vCPUs (AMD EPYC, Intel Xeon).", "HSE06 single point in our DFT code, 4 runs (161 atoms): 502 to 836 s each on 16 vCPUs (AMD EPYC, Intel Xeon)."]}